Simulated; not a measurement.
{"formula": "GdRh", "space_group": "Pm-3m", "property": "relaxed structure and ground state", "method": {"name": "rVV10", "program": "VASP 6.6.1", "in_general": "The crystal is relaxed with density functional theory in VASP, a plane-wave PAW code, using rVV10, a nonlocal van der Waals functional, with spin. DFT starts from a learned potential's guess (PET-MAD or PET-OMat) where that lies near the starting structure, and from the starting structure too where the guess goes far. A few collinear magnetic orders are tried wherever a moment survives, and the relaxation keeps the starting symmetry unless such an order lowers it. All this is at 0 K, for perfectly ordered crystals, without zero-point energy, spin–orbit coupling or a Hubbard U. VASP gives the energies, forces and stresses, and our own optimiser moves the atoms and the cell, with the stress corrected for the finite cutoff."}, "caution": "Some of these results are doubtful; see the notes after them.", "structure": {"cell": {"a": 3.483}, "sites": [["Gd", "1a", 0, 0, 0], ["Rh", "1b", 0.5, 0.5, 0.5]], "relaxed_in": "rVV10", "starting_structure": "a measured one from the Crystallography Open Database", "before_relaxation": {"space_group": "Pm-3m", "cell": {"a": 3.435}, "sites": [["Gd", "1a", 0, 0, 0], ["Rh", "1b", 0.5, 0.5, 0.5]]}}, "values": {"volume_Å3_per_atom": 21.13, "density_g_per_cm3": 10.22, "formation_energy_eV_per_atom": -0.81, "band_gap_eV": 0.0, "magnetic_order": "ferromagnetic", "net_spin_moment_μB_per_formula_unit": 6.99, "largest_atomic_spin_moment_μB": 6.96}, "measured": ["Measured at an unlisted temperature: a = 3.435 Å (Zeitschrift für Metallkunde 64, 197, 1973; COD 1523669). The relaxed volume is 4.2% larger."], "notes_on_the_results": {"notes": ["Relaxed GdRh: space group Pm-3m, 2 atoms in the primitive cell, 21.13 Å³ per atom, 10.22 g/cm³", "Neighbours: Gd has 8 Rh at 3.02 Å and 6 Gd at 3.48 Å. Rh has 8 Gd at 3.02 Å and 6 Rh at 3.48 Å.", "Formation energy: −0.810 eV per atom, from hcp Gd (space group P6_3/mmc, antiferromagnetic in rVV10, unlike the real metal) and fcc Rh (space group Fm-3m).", "Magnetism: undecided, since the lowest states are too close to rank with confidence. One has opposed spins and no net moment, and the results here are for another, which is ferromagnetic, with a net moment of 6.99 μB per formula unit (μ₀M = 1.928 T). The moments within atomic spheres, whose radii are about 0.4 of each atom's shortest bond and so grow with it, are Gd 6.96, Rh −0.11 μB.", "This is the lowest state found from four collinear starts. On the structure relaxed from parallel spins, rougher runs with fewer k-points give the states these energies in meV per Gd, by the share of Gd–Gd pairs that are opposed: 2/3 at 3.48 Å, −2.3; 1/3 at 3.48 Å, −0.1; parallel, 0; all at 3.48 Å, +4.3. With each relaxed and with the full k-points, the best other state lies 0.5 meV per Gd higher.", "Band gap (rVV10): none, so it is a metal. The density of states at the Fermi level, averaged over about 0.1 eV, is 0.58 per eV per atom. Its spin polarisation is 2%, in favour of the minority spin."]}, "run_times": {"this_calculation": ["VASP, rVV10 single point, 6 runs (spin-polarised, light settings): from 23 s (2 atoms, 108 k-points) to 75 s (4 atoms, 512 k-points) on 16 vCPUs, summing to 4.8 min.", "The learned potential PET-OMat, finite-difference Hessian to precondition DFT's relaxation, 3 runs: from 9 s (2 atoms) to 10 s (4 atoms) on 4 vCPUs (AMD EPYC), summing to 28 s.", "VASP, rVV10 relaxation, 3 runs (spin-polarised): from 98 s (2 atoms, 1,024 k-points, 3 steps) to 9.9 min (4 atoms, 1,458 k-points, 4 steps) on 16 vCPUs, summing to 13 min.", "VASP, rVV10 single point with band energies (2 atoms, 2,916 k-points, bands at 118 k-points, spin-polarised): 66 s on 16 vCPUs (AMD EPYC).", "Together these used 5.1 vCPU-hours."]}}